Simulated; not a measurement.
{"formula": "NiRuIr6", "space_group": "P4/mmm", "property": "electric field gradients and quadrupole couplings", "method": {"name": "r²SCAN", "program": "our DFT code", "known_error": "In our tests on 74 crystals, none a known magnet or with a U, 83 quadrupole couplings lay typically 10% from the measured ones, but small ones can be far off, and in four salts with nearly degenerate d orbitals Fe's Mössbauer splittings were mostly 1.6 to 3 times too large."}, "notes": ["The gradients are for atoms at rest. Vzz is the tensor's principal value of largest size. A coupling is the size of eQVzz/h, for the isotope's tabulated quadrupole moment Q (Stone, IAEA, INDC(NDS)-0833, 2021). A site's number counts its element's sites in the structure's order. The gradients are calculated with harder PAW data than usual, which can change the gradients at elements other than Ir by about a tenth.", "Spin–orbit coupling is left out, which can move the gradients at and beside Ir. In our tests it moved some heavy elements' by next to nothing, and Bi's in Bi₂Se₃ by over half.", "The remaining notes are on the crystal's structure and ground state.", "r²SCAN can give a metal moments that are too large, or that the real one lacks, and can choose the wrong order."], "caution": "Some of these results are doubtful; see the notes after them.", "values": {"sites": {"Ni": {"Vzz_1e21_V_per_m2": -3.71, "asymmetry": 0.0, "isotope": "61Ni", "quadrupole_coupling_size_MHz": 14.5, "highest_NQR_line_MHz": 7.27}, "Ru": {"Vzz_1e21_V_per_m2": -0.83, "asymmetry": 0.05, "isotope": "101Ru", "quadrupole_coupling_size_MHz": 9.18, "highest_NQR_line_MHz": 2.75}}}, "structure": {"cell": {"a": 3.8, "c": 7.616}, "sites": [["Ni", "1a", 0, 0, 0], ["Ru", "1b", 0, 0, 0.5], ["Ir", "1c", 0.5, 0.5, 0], ["Ir", "1d", 0.5, 0.5, 0.5], ["Ir", "4i", 0, 0.5, 0.2505]], "relaxed_in": "r²SCAN", "starting_structure": "a calculated one from the Alexandria database"}, "ground_state": {"method": "r²SCAN", "program": "our DFT code", "energy_above_hull_meV_per_atom": 31, "magnetic_order": "antiferromagnetic"}, "notes_on_the_results": {"notes": ["At Ir2, a coarser mesh of k-points changes the gradient by 24%.", "By Löwdin's projections, Ir1's d orbitals hold 7.90 electrons, and dxy + dx²−y² − (dxz + dyz)/2 − dz² is +0.06, with z along the axis of Vzz; Ir2's d orbitals hold 7.83 electrons, and dxy + dx²−y² − (dxz + dyz)/2 − dz² is 0.00, with z along the axis of Vzz; Ir3's d orbitals hold 7.88 electrons, and dxy + dx²−y² − (dxz + dyz)/2 − dz² is +0.04, with z along the axis of Vzz. These counts move charge from anions to cations, so they compare only between sites with like neighbours, and to about 0.03 electron. A positive imbalance makes Vzz more positive, but uneven p orbitals, which aren't counted, often outweigh it.", "The gradient at Ni, Ir1, Ir2 and Ir3 is less sure than the known error says. In our repeats of gradients over 0.3 × 10²¹ V/m² that passed our other checks, our DFT code's and VASP's sizes differed by over a quarter at 17 of 48 sites of Ni and 12 of 44 of Ir, against 4% of all others.", "At Ni and Ru, a coarser mesh of k-points may change the gradient by up to a quarter, or by 0.04 × 10²¹ V/m² where it is small.", "The gradients are those of the magnetic state, whose order, uneven filling of the orbitals or slight distortion can give a site a gradient or an asymmetry that the structure's symmetry forbids. Where it makes a site's atoms differ, the largest is given. Vzz runs from −1.88 to −1.77 at Ir2, from −5.24 to −4.99 at Ir3 and from −0.83 to −0.73 at Ru. An NQR line leaves out the hyperfine field of that order, which would split it."]}, "run_times": {"this_property": ["Our DFT code, r²SCAN single point with electric field gradients (32 atoms, 224 k-points, spin-polarised, 800 eV cutoff): 6.1 min on 32 vCPUs (AMD EPYC).", "Our DFT code, r²SCAN single point with electric field gradients (32 atoms, 112 k-points, spin-polarised, 800 eV cutoff): 5.9 min on 16 vCPUs (AMD EPYC).", "Our DFT code, r²SCAN single point (32 atoms, 200 k-points, spin-polarised): 2.5 min on 16 vCPUs (AMD EPYC).", "Together these used 5.5 vCPU-hours."]}}